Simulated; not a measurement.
{"formula": "Rb2Pb2Si2O7", "space_group": "P-3m1", "property": "relaxed structure and formation energy", "method": {"name": "r²SCAN", "program": "dft", "known_error": "On oxides and halides in our tests, it missed measured formation enthalpies by 0.07 eV per atom and volumes by 1% on average. Its competing phases and elements may have used any of our builds. Put on one zero, their energies agreed within 0.13 meV per atom in nine of ten, but about one magnetic run in fifty ended in another state."}, "notes": ["A learned potential took the relaxation's first steps, and DFT finished it. No distortion of lower symmetry was looked for, except any that an order of spins or orbitals brings, so the crystal may be unstable against one.", "The values with spin–orbit coupling rest on a further run, with no atom moved. All the others leave it out. In our tests on four compounds of Pb, formation energies lay 0.12 eV per atom below measured enthalpies on average without the coupling, and 0.03 below with it.", "The hull is built from a list of measured and predicted phases of these elements, in the same method. Most of those were relaxed by a learned potential and then loosely by DFT, which in a few left the potential's cell as it was.", "Without spin–orbit coupling, which lowers free atoms of Tl, Pb, Bi and Po, the cohesive energy is too high.", "A label such as O1 counts that element's sites, in the structure's order.", "The formation energy is relative to bcc Rb, fcc Pb, diamond Si and O₂ molecules.", "Our list of phases has no other structure of this formula, so none was compared.", "The gap in r²SCAN is typically 20 to 30% too narrow, by our tests."], "structure": {"cell": {"a": 5.717, "c": 7.907}, "sites": [["Rb", "2d", "1/3", "2/3", 0.4127], ["Pb", "2d", "1/3", "2/3", 0.8923], ["Si", "2c", 0, 0, 0.2097], ["O", "1a", 0, 0, 0], ["O", "6i", 0.1559, 0.8441, 0.7256]], "relaxed_in": "r²SCAN", "before_relaxation": {"source": "a calculated one, made by putting other elements into a structure from the Materials Project or the Crystallography Open Database and relaxing it with the learned potential PET-OMat", "space_group": "P-3m1", "cell": {"a": 5.809, "c": 8.121}, "sites": [["Rb", "2d", "1/3", "2/3", 0.4114], ["Pb", "2d", "1/3", "2/3", 0.8909], ["Si", "2c", 0, 0, 0.2063], ["O", "1a", 0, 0, 0], ["O", "6i", 0.1548, 0.8452, 0.7285]]}}, "values": {"formation_energy_eV_per_atom": -2.33, "energy_above_hull_meV_per_atom": 0, "cohesive_energy_eV_per_atom": 5.13, "band_gap_eV": 3.74, "gap_is_direct": false, "least_direct_gap_eV": 3.82, "density_g_per_cm3": 5.59, "volume_Å3_per_atom": 17.22, "magnetic_order": "none", "formation_energy_with_spin_orbit_eV_per_atom": -2.295, "band_gap_with_spin_orbit_eV": 3.68, "least_direct_gap_with_spin_orbit_eV": 3.73, "dimensions_of_bonding": 3, "is_polar": false, "nearest_neighbours_Å": {"Si–O": 1.63, "Pb–O": 2.2, "Rb–O": 3.03}, "neighbours": {"Rb": "9 O (3 at 3.03 and 6 at 3.06 Å)", "Pb": "3 O at 2.20 Å [PbO₃ trigonal pyramid]", "Si": "4 O (3 at 1.63 and 1 at 1.66 Å) [SiO₄ tetrahedron]", "O1": "2 Si at 1.66 Å (180° apart)", "O2": "1 Si at 1.63 Å, 1 Pb at 2.20 Å (Si–O–Pb 125°) and 3 Rb (1 at 3.03 and 2 at 3.06 Å)"}, "shortest_distances_of_other_pairs_Å": {"Si–Si": 3.32, "Pb–Si": 3.4, "Rb–Rb": 3.58, "Rb–Si": 3.67, "Pb–Pb": 3.71, "Rb–Pb": 3.79}, "lowest_mixture_of_other_formulas": [{"formula": "Rb2Si2O5", "space_group": "P2_1/c", "share_of_atoms": 0.692, "formation_energy_eV_per_atom": -2.729, "structure_is_by_analogy": true}, {"formula": "PbO", "space_group": "P4/nmm", "share_of_atoms": 0.308, "formation_energy_eV_per_atom": -1.248, "structure_is_from": "the Materials Project"}], "energy_above_that_mixture_meV_per_atom": -57}, "notes_on_the_results": {"notes": ["Through its 3 O, Pb shares corners with 3 Si. Through its 4 O, Si shares corners with 3 Pb and 1 Si (Si–O–Si 180°). That count leaves out Rb.", "The relaxed crystal is itself among the listed phases, one built by analogy with a form of K₂Pb₂Si₂O₇.", "No moments survive from a start with parallel spins.", "The band gap is indirect, from Γ to K. The least direct gap lies at K."]}, "run_times": {"relaxation_and_ground_state": ["The learned potential PET-MAD, first guess at the structure, which DFT may not use (13 atoms): 12 s on 4 vCPUs (AMD EPYC).", "r²SCAN single point, 3 runs (13 atoms): from 4 s (36 k-points) to 20 s (240 k-points) on 4 vCPUs, summing to 32 s.", "r²SCAN relaxation (13 atoms, 48 k-points, 5 steps): 9 s on 4 vCPUs (AMD EPYC).", "r²SCAN single point with band energies, 2 runs (13 atoms, 48 k-points): 12 s (bands at 39 k-points) and 15 s (bands at 46 k-points) on 4 vCPUs.", "r²SCAN+SOC single point with band energies (13 atoms, 36 k-points, bands at 10 k-points): 7 s on 16 vCPUs (Intel Xeon).", "Together these used 7.2 vCPU-minutes."]}}